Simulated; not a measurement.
{"formula": "Cs2SeS4", "space_group": "C2/m", "property": "refractive index and optical absorption", "method": {"name": "r²SCAN+rVV10 by independent particles, moved to HSE06's gap, without excitons, local fields, phonons or spin–orbit coupling", "program": "dft", "known_error": "In our tests on 54 crystals with direct gaps over 1.2 eV, it missed the refractive index measured below the gap by 3% on average, while Abbe numbers were about a quarter too high, and absorption near the edge was often only half the measured."}, "notes": ["The onsets share the error of HSE06's gap. In our tests on 150 semiconductors to which it gave 1 to 4 eV, HSE06 missed the measured gap by 0.3 eV on average, and was up to about 1 eV too narrow in ionic ones.", "Coordinates of k are in the reciprocal axes of the conventional cell.", "The remaining notes are on the crystal's structure and ground state.", "The gap in r²SCAN+rVV10 is typically 20 to 30% too narrow, by our tests."], "structure": {"cell": {"a": 11.49, "b": 8.223, "c": 4.914, "beta": 114.33}, "sites": [["Cs", "4i", 0.3166, 0, 0.6583], ["Se", "2a", 0, 0, 0], ["S", "8j", 0.0643, 0.2213, 0.7198]], "relaxed_in": "r²SCAN+rVV10", "starting_structure": "a calculated one, made by putting other elements into a structure from the Materials Project or the Crystallography Open Database and relaxing it with the learned potential PET-OMat"}, "values": {"refractive_index_at_long_wavelengths": 2.55, "electronic_permittivity": 6.49, "refractive_index_at_589_nm": 3.07, "refractive_index_at_589_nm_by_polarisation": {"nearly perpendicular to the bc plane": 2.15, "along b": 3.18, "at 6° from c": 3.68}, "birefringence_at_long_wavelengths": 0.884, "birefringence_at_589_nm": 1.528, "abbe_number": null, "onset_of_direct_absorption_at_1_per_μm_eV": 2.34, "onset_above_band_gap_eV": 0.16, "onset_of_direct_absorption_at_10_per_μm_eV": 2.55, "direct_absorption_at_589_nm_per_μm": 0, "efficiency_of_an_ideal_solar_cell_0.5_μm_thick_by_direct_absorption_percent": 14.3}, "ground_state": {"method": "r²SCAN+rVV10", "program": "dft", "energy_above_hull_meV_per_atom": 28, "magnetic_order": "none"}, "notes_on_the_results": {"notes": ["Every transition is moved up by 0.60 eV, which makes the least direct gap 2.32 eV, as in HSE06. The band gap in HSE06 is 2.19 eV, and without phonons nothing is absorbed between the two.", "The transition across r²SCAN+rVV10's least direct gap, at the zone-boundary point k = (1, 0, −0.5), is allowed: its Kane energy 2|p|²/m is 1.67 eV, as a mean over polarisations.", "Some polarisation reaches 1 per μm at 2.32 eV, and at 2.60 eV all of them do, a spread of 0.28 eV. The first polarisation lies at 21° from c and the last at 46° from a, 89° apart.", "Up to 9 eV, the mean ε₂, smoothed by 0.1 eV, has peaks of 15 at 2.9 eV, 4.9 at 5.9 eV and 4.9 at 7.5 eV.", "The mean index rises by 1.0577 from 656 to 486 nm, for an Abbe number of 2.0, which doesn't count, since the crystal absorbs at or near those wavelengths.", "Sunlight (AM1.5G) offers 10.9 mA/cm² above the band gap of 2.19 eV, of which a film 500 nm thick on a mirror, with no reflection at its front, absorbs 8.2 by direct transitions. With only the radiative loss of a perfect absorber with that gap, a film's efficiency would be 14.3%."]}, "run_times": {"this_property": ["HSE06 single point with band energies (7 atoms, 45 k-points, bands at 9 k-points): 13 s on 16 vCPUs (Intel Xeon).", "r²SCAN+rVV10 single point with independent-particle optics (7 atoms, 96 k-points, 48-point k-mesh for the optics, 67 bands, k·p interpolation between the k-points): 49 s on 4 vCPUs (Intel Xeon).", "r²SCAN+rVV10 single point with independent-particle optics (7 atoms, 96 k-points, 1 k-point for the optics, 14 empty bands): 22 s on 4 vCPUs (Intel Xeon).", "Together these used 8.2 vCPU-minutes."]}}